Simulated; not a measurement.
{"material": "amorphous SiO₂/largely crystalline HfO₂ with an oxide layer of 75% In and 25% Lu", "family": "dipole layers between amorphous silica and largely crystalline hafnia", "design": {"dopant": "In", "codopant": "Lu", "share": 25}, "added_cations_1e14_per_cm2": {"In": 5.44, "Lu": 1.81}, "method": "Learned potentials made this structure. NEP89 quenched the two films, and PET-MAD relaxed them, and then, with every mass set to 25 u, melted the middle of the stack at 5000 K, held it at 3200 K for 4.5 ps, cooled it to 1400 K in 9 ps and then to 100 K, and relaxed it. r²SCAN at 500 eV (PAW, Γ point, dipole correction) then relaxed it for up to 12 steps, towards 0.12 eV/Å. Atoms tagged 0 stayed where the potentials put them, and those tagged 2 moved as one body. The undoped stacks' and crystalline oxides' values were calculated beforehand in the DFT code, with the same PAW files. A threshold shift is the vacuum step of a blank, which is the same stack with a layer of HfO₂, less this stack's.", "check_against_measurements": "This method missed its check: for six elements, differences between mean shifts were 0.32 V off, where 0.25 was allowed and predicting no change gives 0.44. That supports a large change's direction, and not its size. The other quantities are unchecked. No measured shift was compared for In. No measured shift was compared for Lu.", "limits": "There is no silicon channel, gate metal or fixed charge, and the layer was put at the interface by hand. The potentials have no explicit long-range electrostatics. PET-MAD's energies favour large dipoles more than r²SCAN's do, so it probably exaggerates differences between layers. The slab's free faces can set its gap. The melt's height is fixed by an assumed volume for each oxide, which the added thickness mostly repeats.", "note": "This is one small glass. Its step scatters from glass to glass by 0.6 to 1.2 V, depending on the layer, so only the mean of many is a prediction. A state's shares are as the DFT code divides it among the atoms, and another division would give other shares.", "zero_of_the_shifts": "The blank only adds HfO₂ to HfO₂, which should shift nothing, yet its vacuum step lies 0.26 ± 0.05 V from that of the stack with no layer, for an unknown cause. So the zero of these shifts is unsure by about that much, and those from the blank were mostly more negative than the measured ones. This layer's mean shift is negative from the blank and positive from the stack with no layer, so the calculation doesn't show which way it moves a threshold.", "threshold_shift_of_all_cells_V": {"mean": -0.205, "standard_error": 0.072, "cells": 127, "mean_from_the_stack_with_no_layer": 0.057}, "r2SCAN": {"vacuum_step_hafnia_less_silica_eV": -0.967, "slab_gap_eV": 3.143, "highest_filled_state_shares": {"O": 0.91, "Si": 0.0, "Hf": 0.04, "Lu": 0.05, "In": 0.0}, "lowest_empty_state_shares": {"O": 0.57, "Si": 0.03, "Hf": 0.05, "Lu": 0.03, "In": 0.32}, "threshold_shift_V": -0.593, "largest_force_left_eV_per_angstrom": 0.1, "dopants": {"In": {"effective_coordination_number": 4.8, "oxygen_bond_angstrom": 2.135, "share_of_its_oxygens_on_Si": 0.45, "share_of_its_oxygens_on_Hf": 0.45}, "Lu": {"effective_coordination_number": 4.81, "oxygen_bond_angstrom": 2.192, "share_of_its_oxygens_on_Si": 0.6, "share_of_its_oxygens_on_Hf": 0.3}}, "Si_O_Si_bridges": 43, "oxygens_on_one_Si": 10, "O_O_bonds": 0}, "structure_from_the_learned_potentials": {"cell_angstrom": [10.5, 10.5, 29.0], "elements": "O O Si O O O O Si Si O O Si O O O Si O O Si Si Si O O Si O O O Si O O Si Si O O O O O Si Si O O O Si Si O O Si O O Si O O O O O O O O O Si O Si Si O O O O Si Si O O Si O Hf O Hf O Hf Hf O O Hf Hf O O O O Hf O O O O O O O Hf O Hf O Hf O Hf O O Hf O O Hf O O O Hf O Hf O O O O O Hf O O O Hf O O O O Hf Hf O Hf Hf Hf O O O Hf O O O O O Hf O O Lu O In In O O O In O In In O O Lu O In O O", "tags": "01110100010100111001001000001100110001001010111011101010000110101111011111221112112122221122211211111212211122222222111112111212122112122221122211111111111111111111", "positions_angstrom": [[2.293, 9.936, 7.356], [8.015, 0.666, 10.065], [5.236, 7.896, 12.034], [2.592, 5.716, 10.954], [10.026, 10.475, 7.561], [9.39, 8.7, 11.152], [7.614, 9.796, 6.252], [3.198, 8.731, 6.762], [0.568, 2.601, 8.829], [5.524, 2.86, 12.425], [9.346, 1.275, 5.464], [4.607, 0.069, 12.09], [1.461, 1.271, 8.837], [9.196, 4.045, 5.596], [3.25, 3.156, 13.494], [6.412, 6.082, 9.967], [4.996, 7.443, 13.583], [6.15, 9.936, 8.408], [1.002, 10.329, 8.255], [6.736, 3.833, 11.944], [3.392, 6.002, 7.638], [3.493, 7.612, 7.914], [6.814, 8.456, 12.154], [0.441, 7.893, 5.961], [5.853, 1.203, 6.446], [0.282, 7.858, 7.603], [1.754, 5.787, 7.704], [6.083, 5.442, 6.903], [8.702, 7.066, 13.109], [5.678, 0.345, 10.922], [0.398, 6.431, 8.413], [9.341, 2.633, 6.385], [6.327, 4.585, 10.559], [3.643, 3.39, 10.743], [2.081, 8.043, 5.689], [0.166, 2.857, 7.287], [4.703, 9.292, 6.28], [2.84, 4.472, 9.915], [6.062, 10.117, 6.791], [10.09, 9.16, 5.38], [0.488, 5.024, 12.327], [6.029, 2.026, 8.907], [1.636, 6.181, 12.234], [9.2, 10.286, 6.156], [0.93, 9.41, 9.65], [1.436, 3.846, 9.408], [9.792, 1.451, 13.792], [9.614, 5.577, 7.818], [7.824, 6.728, 10.475], [3.931, 2.68, 12.117], [9.833, 2.456, 9.836], [6.267, 6.156, 8.346], [2.208, 6.122, 13.773], [4.55, 5.86, 6.436], [9.703, 1.099, 12.174], [10.116, 6.56, 5.449], [7.469, 5.895, 6.13], [5.995, 3.833, 6.907], [8.076, 2.392, 7.364], [6.472, 0.588, 9.567], [5.065, 0.196, 13.648], [9.087, 5.544, 6.241], [8.897, 1.737, 10.926], [3.85, 4.76, 8.607], [0.715, 0.944, 14.378], [1.25, 7.773, 11.947], [5.233, 6.91, 10.756], [0.382, 8.285, 10.659], [6.465, 2.39, 7.389], [8.01, 2.912, 11.604], [0.263, 6.804, 9.933], [8.227, 7.729, 11.698], [6.362, 4.394, 19.911], [8.073, 0.507, 19.444], [4.604, 0.353, 21.61], [8.096, 1.615, 23.189], [9.952, 3.075, 13.995], [1.058, 5.865, 19.498], [2.613, 3.267, 18.057], [6.342, 2.766, 23.618], [2.815, 6.936, 19.761], [6.235, 7.836, 17.571], [9.842, 4.201, 22.087], [8.223, 1.917, 17.769], [4.604, 5.603, 21.605], [9.849, 0.324, 23.564], [1.093, 0.358, 21.606], [4.598, 6.862, 23.187], [1.214, 9.769, 17.978], [10.271, 8.692, 16.025], [9.852, 8.016, 23.616], [8.1, 8.331, 21.803], [4.601, 8.33, 21.798], [6.436, 9.755, 20.018], [4.586, 4.07, 18.029], [4.597, 1.615, 23.19], [9.867, 6.996, 19.69], [4.56, 5.661, 19.434], [6.386, 6.468, 16.193], [6.453, 3.226, 18.071], [4.665, 9.437, 17.977], [1.094, 1.616, 23.188], [3.286, 0.377, 15.759], [1.093, 3.082, 21.797], [1.096, 6.866, 23.183], [2.849, 9.659, 19.945], [1.1, 7.171, 17.822], [9.804, 3.166, 18.392], [6.353, 0.325, 23.561], [4.596, 3.077, 21.795], [2.846, 5.573, 23.549], [9.849, 9.453, 22.09], [8.092, 5.608, 21.606], [2.845, 4.196, 22.084], [8.094, 3.082, 21.799], [1.088, 5.606, 21.603], [4.343, 6.906, 17.8], [0.944, 4.47, 18.006], [0.916, 1.951, 17.864], [9.824, 8.435, 18.11], [2.778, 4.406, 19.885], [2.846, 8.013, 23.615], [5.916, 2.089, 16.316], [4.675, 0.253, 19.505], [9.816, 4.455, 19.981], [6.347, 5.573, 23.562], [3.073, 1.593, 19.164], [6.346, 8.015, 23.62], [2.885, 8.291, 18.242], [6.352, 9.448, 22.092], [8.104, 0.358, 21.608], [1.131, 0.619, 19.458], [8.091, 5.882, 19.46], [6.345, 4.2, 22.089], [8.129, 4.432, 17.998], [9.844, 2.767, 23.616], [2.846, 0.324, 23.557], [8.098, 6.863, 23.191], [2.845, 2.765, 23.614], [6.277, 6.873, 19.445], [9.831, 9.714, 19.816], [1.099, 8.333, 21.793], [9.843, 5.574, 23.559], [2.85, 9.449, 22.09], [2.654, 8.358, 15.957], [8.111, 9.811, 17.784], [1.431, 4.006, 14.404], [8.505, 0.839, 14.523], [9.23, 4.995, 13.457], [4.185, 2.093, 15.132], [8.223, 7.244, 17.87], [10.422, 5.394, 15.206], [6.178, 1.649, 19.264], [1.034, 7.068, 15.511], [9.81, 1.73, 19.806], [7.39, 0.512, 16.139], [4.335, 9.208, 15.006], [6.366, 9.081, 15.708], [2.72, 3.344, 16.059], [6.924, 7.294, 14.464], [3.442, 1.152, 11.89], [1.281, 10.257, 15.899], [7.168, 4.858, 13.133], [4.128, 9.046, 11.795]]}, "structure_after_r2SCAN": {"cell_angstrom": [10.5, 10.5, 29.0], "elements": "O O Si O O O O Si Si O O Si O O O Si O O Si Si Si O O Si O O O Si O O Si Si O O O O O Si Si O O O Si Si O O Si O O Si O O O O O O O O O Si O Si Si O O O O Si Si O O Si O Hf O Hf O Hf Hf O O Hf Hf O O O O Hf O O O O O O O Hf O Hf O Hf O Hf O O Hf O O Hf O O O Hf O Hf O O O O O Hf O O O Hf O O O O Hf Hf O Hf Hf Hf O O O Hf O O O O O Hf O O Lu O In In O O O In O In In O O Lu O In O O", "tags": "01110100010100111001001000001100110001001010111011101010000110101111011111221112112122221122211211111212211122222222111112111212122112122221122211111111111111111111", "positions_angstrom": [[2.293, 9.936, 7.356], [8.09, 0.612, 9.885], [5.199, 7.738, 11.904], [2.613, 5.655, 10.91], [10.026, 10.475, 7.561], [9.38, 8.616, 11.18], [7.614, 9.796, 6.252], [3.198, 8.731, 6.762], [0.568, 2.601, 8.829], [5.465, 2.732, 12.292], [9.346, 1.275, 5.464], [4.629, -0.091, 11.925], [1.461, 1.271, 8.837], [9.196, 4.045, 5.596], [3.145, 2.88, 13.274], [6.47, 5.937, 9.932], [4.837, 7.272, 13.41], [6.15, 9.936, 8.408], [1.002, 10.329, 8.255], [6.718, 3.647, 11.837], [3.392, 6.002, 7.638], [3.493, 7.612, 7.914], [6.78, 8.262, 12.09], [0.441, 7.893, 5.961], [5.853, 1.203, 6.446], [0.282, 7.858, 7.603], [1.754, 5.787, 7.704], [6.083, 5.442, 6.903], [8.676, 6.853, 13.047], [5.854, 0.276, 10.949], [0.398, 6.431, 8.413], [9.341, 2.633, 6.385], [6.448, 4.4, 10.422], [3.624, 3.273, 10.582], [2.081, 8.043, 5.689], [0.166, 2.857, 7.287], [4.703, 9.292, 6.28], [2.833, 4.433, 9.867], [6.062, 10.117, 6.791], [10.09, 9.16, 5.38], [0.392, 4.936, 12.084], [6.029, 2.026, 8.907], [1.578, 6.042, 12.136], [9.2, 10.286, 6.156], [0.916, 9.397, 9.661], [1.418, 3.858, 9.368], [9.834, 1.174, 13.599], [9.614, 5.577, 7.818], [7.867, 6.604, 10.431], [3.892, 2.5, 11.918], [9.82, 2.499, 9.82], [6.267, 6.156, 8.346], [2.155, 5.837, 13.651], [4.55, 5.86, 6.436], [9.801, 0.893, 11.968], [10.116, 6.56, 5.449], [7.469, 5.895, 6.13], [5.995, 3.833, 6.907], [8.076, 2.392, 7.364], [6.512, 0.576, 9.533], [4.937, -0.007, 13.521], [9.087, 5.544, 6.241], [8.933, 1.627, 10.83], [3.85, 4.76, 8.607], [0.752, 0.685, 14.203], [1.254, 7.683, 11.954], [5.245, 6.655, 10.723], [0.386, 8.256, 10.678], [6.465, 2.39, 7.389], [7.989, 2.685, 11.625], [0.271, 6.79, 9.929], [8.235, 7.595, 11.672], [6.36, 3.818, 19.583], [8.033, -0.047, 19.136], [4.58, -0.248, 21.28], [8.072, 1.014, 22.859], [9.942, 2.803, 13.809], [1.026, 5.294, 19.17], [2.602, 2.699, 17.776], [6.318, 2.165, 23.288], [2.772, 6.346, 19.45], [6.232, 7.372, 17.365], [9.818, 3.599, 21.756], [8.202, 1.359, 17.455], [4.579, 5.001, 21.274], [9.825, -0.277, 23.233], [1.068, -0.243, 21.275], [4.574, 6.261, 22.856], [1.18, 9.21, 17.767], [10.232, 8.39, 15.794], [9.828, 7.414, 23.286], [8.075, 7.73, 21.473], [4.577, 7.728, 21.467], [6.397, 9.165, 19.667], [4.566, 3.52, 17.733], [4.573, 1.014, 22.859], [9.859, 6.425, 19.398], [4.539, 5.111, 19.117], [6.349, 5.993, 15.999], [6.441, 2.688, 17.747], [4.623, 8.944, 17.624], [1.07, 1.014, 22.858], [3.234, 0.083, 15.674], [1.069, 2.481, 21.466], [1.071, 6.264, 22.853], [2.86, 9.079, 19.639], [1.067, 6.636, 17.506], [9.784, 2.602, 18.05], [6.328, -0.277, 23.23], [4.572, 2.475, 21.464], [2.821, 4.972, 23.218], [9.825, 8.851, 21.759], [8.068, 5.007, 21.276], [2.82, 3.594, 21.754], [8.069, 2.48, 21.468], [1.063, 5.005, 21.273], [4.342, 6.413, 17.545], [0.924, 3.884, 17.679], [0.897, 1.348, 17.478], [9.792, 7.913, 17.84], [2.747, 3.821, 19.563], [2.822, 7.412, 23.284], [5.93, 1.624, 15.992], [4.648, -0.289, 19.189], [9.792, 3.873, 19.647], [6.323, 4.972, 23.232], [3.02, 1.031, 18.901], [6.322, 7.413, 23.289], [2.847, 7.748, 17.954], [6.328, 8.847, 21.762], [8.08, -0.244, 21.277], [1.108, 0.073, 19.182], [8.081, 5.312, 19.142], [6.321, 3.598, 21.758], [8.125, 3.881, 17.656], [9.82, 2.165, 23.286], [2.822, -0.278, 23.226], [8.074, 6.261, 22.86], [2.821, 2.163, 23.284], [6.262, 6.3, 19.172], [9.777, 9.148, 19.532], [1.074, 7.731, 21.462], [9.818, 4.973, 23.228], [2.825, 8.847, 21.759], [2.619, 8.004, 15.762], [8.073, 9.269, 17.492], [1.406, 3.698, 14.296], [8.546, 0.503, 14.267], [9.231, 4.749, 13.294], [4.169, 1.713, 14.852], [8.201, 6.718, 17.618], [10.372, 5.099, 15.028], [6.152, 1.085, 18.927], [0.975, 6.798, 15.236], [9.802, 1.171, 19.47], [7.404, 0.012, 15.825], [4.304, 8.928, 14.952], [6.345, 8.641, 15.463], [2.732, 2.946, 15.807], [6.762, 6.749, 14.215], [3.475, 0.968, 11.595], [1.224, 9.994, 15.772], [7.118, 4.69, 13.027], [4.181, 8.915, 11.507]]}, "run_times": ["melt and quench of 2 cells with the learned potential PET-MAD, 64 runs (164 atoms): 2,206 to 5,253 s each on 4 vCPUs (AMD EPYC, Intel Xeon).", "r²SCAN relaxation, 128 runs (164 atoms): 121 to 874 s each on 16 vCPUs (AMD EPYC, Intel Xeon).", "HSE06 single point, 4 runs (164 atoms): 380 to 559 s each on 16 vCPUs (AMD EPYC)."]}